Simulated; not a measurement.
{"formula": "KHo(SO4)2·H2O", "space_group": "P2_1/c", "property": "relaxed structure and formation energy", "method": {"name": "r²SCAN", "program": "our DFT code", "known_error": "On compounds of trivalent lanthanides with 4f in the core in our tests, it missed measured volumes by 1.5% and five formation enthalpies by 0.1 eV per atom on average. Its competing phases and elements may have used any of our builds. Put on one zero, their energies agreed within 0.13 meV per atom in nine of ten, but about one magnetic run in fifty ended in another state."}, "notes": ["The hull is built from a list of measured and predicted phases of these elements, in the same method. Most of those were relaxed by a learned potential and then loosely by DFT, which in a few left the potential's cell as it was.", "A label such as H1 counts that element's sites, in the structure's order.", "Our list of phases has no other structure of this formula, so none was compared.", "Ho is calculated as trivalent, with its 4f electrons held in the core, so their moment and levels are left out. Its PAW file is pslibrary's, regenerated with an added f projector that was set by agreement with VASP.", "Holding 4f in the core leaves false steps in formation energy from one lanthanide to the next. In our tests against measurement, and relative to La₂O₃, the sesquioxides in plain r²SCAN are bound too weakly by 0.4 eV for each Pr, 0.25 for Nd and 0.1 for Sm, and too strongly by up to 0.1 for Tb to Er and 0.2 for Tm. Gd's and Lu's, with 4f in the valence, are 0.15 and 0.2 too weak on that scale. The steps are smaller in alloys. The energy above the hull mostly cancels these steps. A frozen 4f shell overstates the lanthanides' contraction. In our r²SCAN tests against measured cells, insulators' volumes were typically 2% too large with Pr or Nd and 1 to 2% too small with Dy to Tm, against 0.5% too large with Y, La or Lu.", "The gap in r²SCAN is usually too narrow, but the 4f levels that are left out, above all Pr's and Tb's, can really lie inside a wide gap, and make the real one narrower still."], "values": {"formation_energy_eV_per_atom": -2.04, "energy_above_hull_meV_per_atom": 0, "band_gap_eV": 6.48, "gap_is_direct": true, "least_direct_gap_eV": 6.48, "density_g_per_cm3": 3.73, "volume_Å3_per_atom": 12.31, "magnetic_order_without_4f_moments": "none", "dimensions_of_bonding": 3, "is_polar": false, "nearest_neighbours_Å": {"H–O": 0.97, "S–O": 1.46, "Ho–O": 2.28, "K–O": 2.69}, "neighbours": {"K": "11 O at 2.69 to 3.58 Å [1 more O at 3.75 Å]", "Ho": "8 O at 2.28 to 2.48 Å", "H1 and H2": "1 O at 0.97 Å, facing 1 O at 2.10 to 2.15 Å (O–H···O 134 to 142°)", "S1 and S2": "4 O at 1.46 to 1.49 Å", "O1": "1 S at 1.49 Å, 1 Ho at 2.37 Å and 2 K at 2.83 and 3.58 Å", "O2, O3, O4, O6 and O7": "1 S at 1.47 to 1.49 Å, 1 Ho at 2.29 to 2.48 Å and 1 K at 2.86 to 3.09 Å", "O5": "2 H at 0.97 Å (104° apart), 1 Ho at 2.38 Å and 1 K at 2.98 Å", "O8": "1 S at 1.46 Å and 1 K at 2.69 Å", "O9": "1 S at 1.49 Å, 1 Ho at 2.28 Å and 1 K at 3.34 Å"}, "shortest_distances_of_other_pairs_Å": {"K–S": 3.5}, "lowest_mixture_of_other_formulas": [{"formula": "KHo(SO4)2", "space_group": "P-1", "share_of_atoms": 0.6, "formation_energy_eV_per_atom": -2.282, "structure_is_by_analogy": true}, {"formula": "Ho2(SO4)3·8H2O", "space_group": "C2/c", "share_of_atoms": 0.342, "formation_energy_eV_per_atom": -1.601}, {"formula": "K2SO4", "space_group": "Pnma", "share_of_atoms": 0.058, "formation_energy_eV_per_atom": -2.047, "structure_is_from": "the Materials Project"}], "energy_above_that_mixture_meV_per_atom": -4}, "measured": ["Measured at an unlisted temperature: a = 10.079 Å, b = 8.257 Å, c = 10.280 Å and β = 119.29° (Zhang et al., Journal of Materials Chemistry, 2012; COD 7207712). The relaxed volume is 1.0% smaller. In the measured cell, the relaxed fractional coordinates put every atom but H within 0.11 Å of its measured place, and every H within 0.69 Å. A measured place of H is often rough, above all where it was found with X-rays, which hardly see H and put it too near the atom that it is bonded to.", "Measured: volume 12.44 Å³/atom (293 K, diffraction)."], "structure": {"cell": {"a": 10.064, "b": 8.189, "c": 10.259, "beta": 119.15}, "sites": [["K", "4e", 0.2074, 0.1659, 0.1849], ["Ho", "4e", 0.2543, 0.641, 0.0399], ["H", "4e", 0.3202, 0.5172, 0.4777], ["H", "4e", 0.44, 0.5581, 0.6387], ["S", "4e", 0.0534, 0.6348, 0.1828], ["S", "4e", 0.4935, 0.2062, 0.5961], ["O", "4e", 0.0627, 0.7407, 0.5813], ["O", "4e", 0.084, 0.7093, 0.3251], ["O", "4e", 0.1014, 0.0638, 0.3861], ["O", "4e", 0.167, 0.5089, 0.202], ["O", "4e", 0.3355, 0.5821, 0.5634], ["O", "4e", 0.3764, 0.6178, 0.9024], ["O", "4e", 0.4002, 0.091, 0.629], ["O", "4e", 0.4022, 0.2102, 0.9546], ["O", "4e", 0.4441, 0.6745, 0.279]], "relaxed_in": "r²SCAN", "before_relaxation": {"source": "a measured one from the Crystallography Open Database", "space_group": "P2_1/c", "cell": {"a": 10.079, "b": 8.257, "c": 10.28, "beta": 119.29}, "sites": [["K", "4e", 0.2095, 0.1693, 0.1863], ["Ho", "4e", 0.2552, 0.6433, 0.0377], ["H", "4e", 0.3037, 0.5246, 0.4744], ["H", "4e", 0.3751, 0.5326, 0.638], ["S", "4e", 0.0516, 0.6361, 0.181], ["S", "4e", 0.4969, 0.202, 0.599], ["O", "4e", 0.0601, 0.744, 0.5766], ["O", "4e", 0.0789, 0.7155, 0.3174], ["O", "4e", 0.1017, 0.0643, 0.3866], ["O", "4e", 0.1674, 0.516, 0.206], ["O", "4e", 0.3264, 0.578, 0.5533], ["O", "4e", 0.3698, 0.6164, 0.8935], ["O", "4e", 0.4015, 0.0884, 0.6229], ["O", "4e", 0.4071, 0.2191, 0.9556], ["O", "4e", 0.4489, 0.6783, 0.2788]]}}, "notes_on_the_results": {"notes": ["DFT reaches this structure both by itself and after a learned potential has taken the relaxation's first steps. No distortion of lower symmetry was looked for, except any that an order of spins or orbitals brings, so the crystal may be unstable against one.", "Through its 8 O, Ho shares an edge with 1 S, and corners with 5 S. Through its 4 O, S1 shares an edge with 1 Ho, and corners with 2 Ho. Through its 4 O, S2 shares corners with 3 Ho. That count leaves out K.", "The formation energy is relative to bcc K, hcp Ho (taken without spin, though weak 5d moments would lower that metal by about 20 meV per atom in r²SCAN with 4f frozen), H₂ molecules, orthorhombic S₈ and O₂ molecules.", "The relaxed crystal is itself among the listed phases, and the Materials Project or the COD lists a sample in its space group.", "No moments survive from a start with parallel spins.", "The band gap is direct, at Γ."]}, "run_times": {"relaxation_and_ground_state": ["The learned potential PET-OMat, first guess at the structure, which DFT may not use (60 atoms): 20 s on 4 vCPUs (AMD EPYC).", "Our DFT code, r²SCAN single point, 3 runs (60 atoms): from 18 s (16 k-points, spin-polarised) to 23 s (60 k-points) on 16 vCPUs (AMD EPYC), summing to 63 s.", "Our DFT code, r²SCAN relaxation, 2 runs (60 atoms): 27 s (8 k-points, 10 steps) and 36 s (16 k-points, 8 steps) on 16 vCPUs.", "Our DFT code, r²SCAN single point with band energies, 2 runs (60 atoms, 16 k-points): 15 s (bands at 7 k-points) and 35 s (bands at 50 k-points) on 16 vCPUs (AMD EPYC).", "Together these used 48 vCPU-minutes."]}}